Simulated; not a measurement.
{"formula": "HoMnO3", "space_group": "Pnma", "property": "band gap and magnetic moments under pressure", "method": {"name": "r²SCAN+U (U = 1.7 eV on Mn), from cells of slightly less and more volume with the shape and atoms relaxed, at 0 K", "program": "our DFT code", "known_error": "In our tests of r²SCAN on nine mostly stiff crystals without moments, the gap's dE/d ln V was on average 1.0 eV from the measured one and its dE/dP 7 meV per GPa, though a soft crystal's error per GPa can be many times that, and those tests say nothing of a magnet's slopes; none of those tests used our PAW files with 4f in the core."}, "notes": ["With 4f held in the core, the band edges are those of the other electrons, and the real crystal may have a 4f level between them.", "The remaining notes are on the crystal's structure and ground state.", "A real form can lie above another if it is made at high pressure or temperature. DFT can also misrank two forms, as r²SCAN puts rutile above anatase, and hcp Co above bcc.", "Ho is calculated as trivalent, with its 4f electrons held in the core, so their moment and levels are left out. Its PAW file is pslibrary's, regenerated with an added f projector that was set by agreement with VASP.", "In our tests on oxides, the gap in r²SCAN with a U missed measured ones by 0.5 eV on average, and was about as often too wide as too narrow.", "r²SCAN+U can choose the wrong magnetic order, or give one to a crystal that really has none."], "values": {"gap_slope_with_pressure_meV_per_GPa": -24.1, "gap_slope_with_log_volume_eV": 4.29, "least_direct_gap_slope_with_log_volume_eV": 4.23, "log_moment_slope_with_log_volume": 0.16, "hydrostatic_bulk_modulus_GPa": 178}, "structure": {"cell": {"a": 5.815, "b": 7.357, "c": 5.244}, "sites": [["Ho", "4c", 0.0848, 0.25, 0.4811], ["Mn", "4a", 0, 0, 0], ["O", "4c", 0.4588, 0.25, 0.6182], ["O", "8d", 0.1725, 0.5558, 0.7001]], "relaxed_in": "r²SCAN+U (U = 1.7 eV on Mn)", "starting_structure": "a calculated one from the Materials Project"}, "ground_state": {"method": "r²SCAN+U", "program": "our DFT code", "energy_above_hull_meV_per_atom": 13, "band_gap_eV": 0.54, "magnetic_order_without_4f_moments": "ferromagnetic"}, "notes_on_the_results": {"notes": ["With 2% less and more volume (steps of 0.02 in ln V), and the shape and atoms relaxed, in the same magnetic order, the pressure changes by +3.75 and −3.37 GPa, which is a bulk modulus of 178 GPa. Each 1% of volume changes a by 0.41%, b by 0.23% and c by 0.36%.", "The r²SCAN+U gap changes by −86 meV when squeezed and by +85 meV when stretched, so dE/d ln V is 4.29 eV and dE/dP is −24.1 meV per GPa.", "The least direct gap changes by −85 meV when squeezed and by +84 meV when stretched, so its dE/d ln V is 4.23 eV and its dE/dP is −23.8 meV per GPa.", "The integral of the spin density's size, which is 0.84 μB per atom, changes by −0.32% when squeezed and by +0.33% when stretched, so d ln m/d ln V is 0.16. The net moment doesn't change.", "The remaining notes are on the crystal's structure and ground state.", "The crystal lies 13 meV per atom above another structure of this formula, a measured one (COD 4002323) in space group P6_3cm.", "The gap depends on the magnetic order: on the k-points of the final runs in r²SCAN+U, an order with opposed spins at +4.0 meV per Mn has a gap about 0.8 eV wider than the given order's."]}, "run_times": {"this_property": ["Our DFT code, r²SCAN+U relaxation in a fixed cell, 6 runs (20 atoms, 180 k-points, spin-polarised): from 20 s (1 step) to 57 s (5 steps) on 16 vCPUs (AMD EPYC), summing to 3.6 min.", "Our DFT code, r²SCAN+U single point with band energies, 3 runs (20 atoms, 180 k-points, spin-polarised): from 23 s to 25 s (both of those: bands at 56 k-points) on 16 vCPUs (AMD EPYC), summing to 72 s.", "Together these used 77 vCPU-minutes."]}}